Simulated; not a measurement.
{"formula": "BeSnSb2", "space_group": "I-42d", "property": "Pockels effect", "method": {"name": "r²SCAN perturbation theory for χ⁽²⁾, the Raman tensors and the Born charges, and r²SCAN+rVV10 finite displacements for the vibrations at Γ, in a clamped cell at 0 K and at low optical frequency", "program": "The DFT code, with our own scripts for combining those by Veithen, Gonze and Ghosez's formula", "known_error": "The error of these figures isn't known, since our tests against measurement counted no such run."}, "notes": ["A direction in square brackets is a lattice vector's.", "The remaining notes are on the crystal's structure and ground state.", "With spin–orbit coupling a gap in r²SCAN+rVV10 is usually too narrow, so it needn't be nearer the real one than the gap without."], "caution": "Some of these results are doubtful; see the notes after them.", "structure": {"cell": {"a": 6.052, "c": 12.144}, "sites": [["Be", "4a", 0, 0, 0], ["Sn", "4b", 0, 0, 0.5], ["Sb", "8d", 0.1979, 0.25, 0.125]], "relaxed_in": "r²SCAN+rVV10", "starting_structure": "a calculated one, made by putting other elements into a structure from the Materials Project or the Crystallography Open Database and relaxing it with the learned potential PET-OMat"}, "values": {"largest_r_pm_per_V": null, "largest_n3r_pm_per_V": null, "largest_n3r_over_the_permittivity_along_the_field_pm_per_V": null}, "ground_state": {"method": "r²SCAN+rVV10", "program": "dft", "energy_above_hull_meV_per_atom": 0, "magnetic_order": "none"}, "notes_on_the_results": {"notes": ["This run failed a check, so its figures are only in these notes, as calculated, and aren't given as values. In r²SCAN+rVV10 the gap is only 0.23 eV, which is too small for us to rely on a response of third order. In r²SCAN+rVV10 the least direct gap is only 0.45 eV, which is too small for us to rely on a response of third order.", "The electrons' response keeps r²SCAN's own gap, which is about 0.3 eV on its k-mesh, though a mesh can miss the band edges. The cell is clamped, as above its acoustic resonances, so the part that a piezoelectric strain adds is left out.", "r in pm/V, with its electrons' and its ions' parts in brackets, and x, y and z along a, b and c: r₆₃ = −2.16 (−1.71, −0.45), r₄₁ = −1.72 (−1.86, +0.14), and symmetry gives the rest.", "The largest coefficient for any polarisation of the light and direction of the field is 2.21 pm/V, for light polarised at θ = 65° from z and φ = 45° from x, and a field at θ = 37° from z and φ = 45° from x. The clamped permittivity along that field is 14.8.", "Of that coefficient, taken as positive, the electrons give +1.98 pm/V and the ions +0.23. The ions' largest parts come from the vibrations at 92 cm⁻¹ (+0.84 pm/V, with its kinetic energy 71% on Sb and 24% on Sn), 184 cm⁻¹ (−0.35 pm/V, with 56% on Sb and 44% on Sn) and 96 cm⁻¹ (+0.25 pm/V, with 87% on Sb).", "The electrons' refractive index n at low frequency is 3.796 for light polarised across c and 3.636 along it. A field E changes the refractive index n by −n³rE/2.", "The product n³r reaches 119 pm/V, for light polarised at θ = 73° from z and φ = 45° from x, and a field at θ = 27° from z and φ = 45° from x. There n is 3.781 and r is 2.20 pm/V, of which the electrons give +1.87 pm/V and the ions +0.33. The ions' largest parts come from the vibrations at 92 cm⁻¹ (+1.04 pm/V, with its kinetic energy 71% on Sb and 24% on Sn) and 184 cm⁻¹ (−0.43 pm/V, with 56% on Sb and 44% on Sn).", "The ratio of n³r to the clamped permittivity along the field reaches 8.12 pm/V, for light polarised along [110] and a field along c. There n is 3.796, the clamped permittivity is 14.5, and r is 2.16 pm/V, of which the electrons give +1.71 pm/V and the ions +0.45. The ions' largest parts come from the vibrations at 92 cm⁻¹ (+1.28 pm/V, with its kinetic energy 71% on Sb and 24% on Sn) and 184 cm⁻¹ (−0.53 pm/V, with 56% on Sb and 44% on Sn).", "The k-points, the basis and the real-space grids leave an error of up to about 10% of the largest entry of χ⁽²⁾ or of the Raman tensors. That is the program's own bound, whose part from the k-points was 2 to 25 times the true error in our tests.", "Spin–orbit coupling, which this response leaves out, closes the crystal's calculated gap, and if it closes the real one these values don't hold.", "The remaining notes are on the crystal's structure and ground state.", "In r²SCAN+rVV10, a gap as narrow as this crystal's is often half the real one, or less."]}, "run_times": {"this_property": ["r²SCAN DFPT Raman tensors and χ⁽²⁾ with their ground state, 2 runs (8 atoms): 45 min (5×5×5 k-mesh, 1,200-point k-mesh for the field's response in a reduced basis) and 48 min (4×4×4 k-mesh, 288-point k-mesh for the field's response in a reduced basis) on 16 vCPUs.", "r²SCAN+rVV10 finite-difference Γ-point phonons with their ground state (8 atoms, 200 k-points): 3.4 min on 16 vCPUs (AMD EPYC).", "r²SCAN DFPT permittivity and Born charges with their ground state (8 atoms, 200 k-points, 800-point k-mesh for the field's response in a reduced basis): 5.4 min on 16 vCPUs (AMD EPYC).", "Together these used 27 vCPU-hours."]}}